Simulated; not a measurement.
{"formula": "C10H20Br2GeS4", "space_group": "P2/c", "property": "band gap under pressure", "method": {"name": "r²SCAN+rVV10, from cells of slightly less and more volume with the shape and atoms relaxed, at 0 K", "program": "dft", "known_error": "In our tests of r²SCAN on nine mostly stiff crystals without moments, the gap's dE/d ln V was on average 1.0 eV from the measured one and its dE/dP 7 meV per GPa, though a soft crystal's error per GPa can be many times that."}, "notes": ["Its molecules, chains or layers are only weakly bound to one another, so the modulus, and any slope per GPa, is rough.", "The remaining notes are on the crystal's structure and ground state.", "The gap in r²SCAN+rVV10 is typically 20 to 30% too narrow, by our tests."], "values": {"gap_slope_with_pressure_meV_per_GPa": -146, "gap_slope_with_log_volume_eV": 1.69, "least_direct_gap_slope_with_log_volume_eV": 1.2, "hydrostatic_bulk_modulus_GPa": 11.5}, "structure": {"cell": {"a": 10.155, "b": 4.882, "c": 18.082, "beta": 112.23}, "sites": [["Ge", "2e", 0, 0.2215, 0.25], ["C", "4g", 0.21, 0.1214, 0.4898], ["C", "4g", 0.2109, 0.0887, 0.0525], ["C", "4g", 0.2642, 0.0019, 0.4291], ["C", "4g", 0.3561, 0.0622, 0.3036], ["C", "4g", 0.5057, 0.0339, 0.8537], ["H", "4g", 0.1008, 0.1951, 0.4599], ["H", "4g", 0.1381, 0.2574, 0.0247], ["H", "4g", 0.1957, 0.1644, 0.8952], ["H", "4g", 0.1754, 0.0056, 0.5966], ["H", "4g", 0.2879, 0.1142, 0.7774], ["H", "4g", 0.2744, 0.2993, 0.5187], ["H", "4g", 0.3712, 0.0803, 0.9597], ["H", "4g", 0.355, 0.197, 0.255], ["H", "4g", 0.4516, 0.1505, 0.6839], ["H", "4g", 0.505, 0.1724, 0.901], ["S", "4g", 0.2733, 0.2615, 0.3594], ["S", "4g", 0.3803, 0.2577, 0.104], ["Br", "4g", 0.0745, 0.4487, 0.6686]], "relaxed_in": "r²SCAN+rVV10", "starting_structure": "a measured one from the Crystallography Open Database"}, "ground_state": {"method": "r²SCAN+rVV10", "program": "dft", "energy_above_hull_meV_per_atom": 71, "band_gap_eV": 2.94, "magnetic_order": "none"}, "notes_on_the_results": {"notes": ["With 2% less and more volume (steps of 0.02 in ln V), and the shape and atoms relaxed, the pressure changes by +0.26 and −0.20 GPa, which is a bulk modulus of 11.5 GPa. Each 1% of volume changes a by 0.27%, b by 0.28% and c by 0.38%, and the angles too.", "The r²SCAN+rVV10 gap changes by −31 meV when squeezed and by +36 meV when stretched, so dE/d ln V is 1.69 eV and dE/dP is −146.3 meV per GPa.", "The least direct gap changes by −21 meV when squeezed and by +27 meV when stretched, so its dE/d ln V is 1.20 eV and its dE/dP is −104.1 meV per GPa."]}, "run_times": {"this_property": ["r²SCAN+rVV10 relaxation in a fixed cell, 9 runs (74 atoms, 48 k-points): from 22 s (1 step) to 91 s (8 steps) on 16 vCPUs (AMD EPYC), summing to 8.8 min.", "r²SCAN+rVV10 single point with band energies, 3 runs (74 atoms, 12 k-points, bands at 38 k-points): 24 to 26 s each on 16 vCPUs, summing to 74 s.", "Together these used 2.7 vCPU-hours."]}}